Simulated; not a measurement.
{"formula": "ZnFeGeO4", "space_group": "P4_122", "property": "electric field gradients and quadrupole couplings", "method": {"name": "r²SCAN+U (U = 2.5 eV on Fe)", "program": "dft", "known_error": "In our tests on 74 crystals, none a known magnet or with a U, 83 quadrupole couplings lay typically 10% from the measured ones, but small ones can be far off, and in four salts with nearly degenerate d orbitals Fe's Mössbauer splittings were mostly 1.6 to 3 times too large."}, "notes": ["The gradients are for atoms at rest. Vzz is the tensor's principal value of largest size. A coupling is the size of eQVzz/h, for the isotope's tabulated quadrupole moment Q (Stone, IAEA, INDC(NDS)-0833, 2021). A site's number counts its element's sites in the structure's order.", "The gradients are those of the magnetic state, whose order, uneven filling of the orbitals or slight distortion can give a site a gradient or an asymmetry that the structure's symmetry forbids. Where it makes a site's atoms differ, the largest is given. An NQR line leaves out the hyperfine field of that order, which would split it.", "The remaining notes are on the crystal's structure and ground state.", "In our tests on oxides, the gap in r²SCAN with a U missed measured ones by 0.5 eV on average, and was about as often too wide as too narrow.", "r²SCAN+U can choose the wrong magnetic order, or give one to a crystal that really has none."], "caution": "Some of these results are doubtful; see the notes after them.", "structure": {"cell": {"a": 6.015, "c": 8.236}, "sites": [["Zn", "4a", 0, 0.2494, 0], ["Fe", "4c", 0.2408, 0.2408, 0.375], ["Ge", "4b", 0.5, 0.2548, 0], ["O", "8d", 0.0408, 0.2731, 0.7471], ["O", "8d", 0.2725, 0.4812, 0.9813]], "relaxed_in": "r²SCAN+U (U = 2.5 eV on Fe)", "starting_structure": "a calculated one from the Open Quantum Materials Database"}, "values": {"sites": {"Zn": {"Vzz_1e21_V_per_m2": 2.65, "asymmetry": 0.93, "Vzz_axis": "at right angles to c", "isotope": "67Zn", "quadrupole_coupling_size_MHz": 7.81, "highest_NQR_line_MHz": 2.09}, "Fe": {"Vzz_1e21_V_per_m2": 17.2, "asymmetry": 0.21}, "Ge": {"Vzz_1e21_V_per_m2": 1.22, "asymmetry": 0.94, "isotope": "73Ge", "quadrupole_coupling_size_MHz": 5.79, "highest_NQR_line_MHz": 0.891}, "O1": {"Vzz_1e21_V_per_m2": 5.52, "asymmetry": 0.32, "isotope": "17O", "quadrupole_coupling_size_MHz": 3.42, "highest_NQR_line_MHz": 1.01}, "O2": {"Vzz_1e21_V_per_m2": -5.2, "asymmetry": 0.57, "isotope": "17O", "quadrupole_coupling_size_MHz": 3.22, "highest_NQR_line_MHz": 0.914}}}, "ground_state": {"method": "r²SCAN+U", "program": "dft", "energy_above_hull_meV_per_atom": 28, "magnetic_order": "antiferromagnetic"}, "notes_on_the_results": {"notes": ["Where the asymmetry is near 1, Vzz's sign and axis say little.", "The remaining notes are on the crystal's structure and ground state.", "The electrons with a U may settle in several states, and this is the lowest that a search found in this cell."]}, "run_times": {"this_property": ["r²SCAN+U single point with electric field gradients (28 atoms, 180 k-points, spin-polarised): 70 s on 16 vCPUs (AMD EPYC)."]}}